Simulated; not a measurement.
{"formula": "Fr2TlYF6", "space_group": "Fm-3m", "property": "effective masses", "method": {"name": "r²SCAN without spin–orbit coupling or phonons, as the bare bands' conductivity masses, averaged over each edge's carriers at 300 K", "program": "The DFT code and BoltzTraP2 26.3.1", "known_error": "Without spin–orbit coupling, masses in compounds of Tl, Pb, Bi, Po or At can be far off, and in our tests on two lead chalcogenides were about four times the measured ones or more."}, "notes": ["The distance to the next band is the least at one k-point, among the states within 0.1 eV of the edge.", "Spin–orbit coupling on its heavy atoms can change the masses markedly.", "Coordinates of k are in the reciprocal axes of the conventional cell.", "The remaining notes are on the crystal's structure and ground state.", "Nearly all the compounds of Fr from which the hull is built are copies of like elements' compounds, so a missing competing phase is likelier than usual.", "The gap of a halide in r²SCAN is typically 25 to 35% too narrow, by our tests.", "With spin–orbit coupling a gap in r²SCAN is usually too narrow, so it needn't be nearer the real one than the gap without."], "values": {"electron_mass_mₑ": 0.75, "electron_density_of_states_mass_mₑ": 2.4, "effective_density_of_conduction_states_at_300_K_per_cm3": 9.1e+19, "conduction_bottom_at": "near k = (0.56, 0, 0)", "distance_to_the_next_conduction_band_eV": 0.67, "hole_mass_mₑ": 1.3, "hole_density_of_states_mass_mₑ": 3.0, "effective_density_of_valence_states_at_300_K_per_cm3": 1.3e+20, "valence_top_at": "L", "distance_to_the_next_valence_band_eV": 2.02}, "structure": {"cell": {"a": 9.698}, "sites": [["Fr", "8c", 0.25, 0.25, 0.25], ["Tl", "4a", 0, 0, 0], ["Y", "4b", 0.5, 0.5, 0.5], ["F", "24e", 0.2765, 0, 0]], "relaxed_in": "r²SCAN", "starting_structure": "a guess, made by putting other elements into another crystal's structure, with its cell estimated from like compounds, by learned potentials and a fit to DFT's volumes"}, "ground_state": {"method": "r²SCAN", "program": "dft", "energy_above_hull_meV_per_atom": 0, "magnetic_order": "none"}, "run_times": {"this_property": ["r²SCAN single point with band energies, 3 runs (10 atoms, 4×4×4 k-mesh): from 15 s (bands at 1 k-point) to 35 s (bands at 92 k-points) on 4 vCPUs (Intel Xeon), summing to 71 s.", "r²SCAN single point with band energies, 3 runs (10 atoms, 4×4×4 k-mesh): from 16 s (bands at 189 k-points) to 25 s (bands at 320 k-points) on 16 vCPUs (Intel Xeon), summing to 62 s.", "BoltzTraP2, band interpolation and Boltzmann transport (10 atoms, 2 bands, 261 irreducible k-points): 6 s on 4 vCPUs (AMD EPYC).", "Together these used 22 vCPU-minutes."]}}